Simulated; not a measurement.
{"defect": "a vacancy of O", "passivant": "H and OH", "place": "5.7 Å into the amorphous SiO₂ from interface 1, amorphous InGaZnO₄ under amorphous SiO₂", "stack": "amorphous SiO₂ on amorphous InGaZnO₄ (model 2)", "series": ["the passivants of one O vacancy (at O130, a vacancy of O) in a stack of amorphous SiO₂ on amorphous InGaZnO₄ (model 2), by the passivant", "H and OH at the O vacancy of amorphous SiO₂ in a stack of amorphous SiO₂ on amorphous InGaZnO₄ (model 2), by its depth at interface 1, amorphous InGaZnO₄ under amorphous SiO₂"], "model": "The clean cell has 245 atoms and is 11.0 × 11.0 Å in the plane. It repeats 14 Å of amorphous InGaZnO₄ and 13 Å of amorphous SiO₂, with no vacuum. The periodic stack has 14 Å of amorphous InGaZnO₄ and 13 Å of amorphous SiO₂, with two abrupt interfaces and no hydrogen. Both glasses were melted and quenched together, with walls to keep their cations from mixing, on the learned potential NEP89, and then annealed on the learned potential PET-MAD, while a restraint kept the layers from polarising along the normal. This one was chosen from 8 that r²SCAN relaxed, by their energies, gaps, built-in fields and odd coordinations. r²SCAN aged it by keeping whichever of 280 local disturbances lowered it, and relaxed its atoms and its period at a fixed area. It is one model of many possible local structures.", "method": "Plane-wave PAW DFT in our DFT code, with waves that fade out about a cutoff of 510 eV and end at 561, the one k-point (¼, ¼, ¼) and 0.01 eV of Gaussian smearing. The meta-GGA r²SCAN and the screened hybrid HSE06 each relaxed all the atoms, at a fixed lattice. The learned potential PET-MAD, which knows no charge, relaxed 48 starts of the bare defect and 60 with the passivant, and proposed their forms. Rough neutral single points, and then the relaxed states' orbitals, suggested which charges could be stable with the Fermi level between about -1.2 and 4.2 eV on HSE06's scale below. No charge past ±4 was tried, nor past ±2 in a cell that differs from the clean one only by an O atom or an added H. r²SCAN relaxed the likeliest forms, and any that were built by rule, with the charge +2, +1 or 0 when bare and +2, +1 or 0 with the passivant. In each charge that the bare defect or the passivated one held, it also relaxed any new form among the lowest two that another learned potential found from those forms and 32 or more distortions. For the bare and the passivated defect that search had two rounds, whose starts and forms are counted together, repeats included. The second had more and other distortions, and handed up to twice as many forms to r²SCAN. HSE06 relaxed the lowest of them, and further starts. Each charge's lowest state was then solved again with a free spin and a search for lower electronic states. A charge counts only if it stays at the defect, and its periodic images are removed by this study's own solution of Komsa and Pasquarello's model for layered dielectrics. The single points are only of the charges that HSE06 holds. So small a cell can't show a shallow level. A layer's band edges are calculated apart, in the same functional on a k-mesh, and lined up by the potential at its inner atoms. They are the bulk material's, and lack a thin layer's confinement, though a monolayer's are those of the lone sheet. A crystal's have r²SCAN's shift from spin–orbit coupling, which nothing else has, and a glass's lie in the tails of its bands. No energy has vibrations or temperature.", "known_errors": "Against 10 measured activation energies of H₂'s reaction with dangling bonds and of the H's loss, with zero-point terms, HSE06 was 0.35 eV off on average (16% of their size). That missed our marks, but beat predicting no change between like cases. The others' mean misses were: HISS 0.36 eV (17%), r²SCAN 0.39 eV (18%). At the Si and Ge of a channel, its barriers counted from H₂ in the gas were on average 0.33 eV too low (21%), and its energies to free an H atom 0.48 eV too high (18%). Some of the measured barriers count from H₂ dissolved in the oxide, which could move that first error by 0.1 eV (6%) either way. Those are all in Si, SiGe, SiC or SiO₂, and no other material's, passivant's or step's energy was checked. r²SCAN's anharmonic X–H stretches were on average 2.6% from 12 measured ones, some of them on free surfaces. That failed our check, as it did no better between like cases than predicting no change. Against 10 measured levels of dangling bonds at Si and SiC under SiO₂, HSE06 was 0.58 eV off on average (28% of the gap). That failed our check, as it did no better between like cases than predicting no change. On Si its +1/0 levels were on average 0.31 eV too low (28%), and its 0/−1 levels 0.13 eV too high (12%). On SiC those of a C adatom over a second-layer C, which may not be the measured centre, were 2.01 eV too high (62%). Against 46 measured levels of main-group defects in bulk crystals, placed in the middle of such stacks' channels, HSE06 gave a value for 43, and was 0.13 eV off on average (7% of the gap). That missed our marks, but beat predicting no change between like cases. Against 24 measured levels of transition metals placed likewise, HSE06 was 0.18 eV off on average (13% of the gap). That passed our check. Against 9 measured levels in insulators, which are less surely assigned, HSE06 gave a value for 7, and was 0.54 eV off on average (8% of the insulator's calculated gap), mostly too low. That missed our marks, but beat predicting no change between like cases. Against 36 measured valence offsets at insulators, HSE06 was 0.73 eV off on average (36% of their size), mostly too low. That missed our marks, but beat predicting no change between like cases. HSE06's isotropic hyperfine couplings were a median of 22% from 9 measured ones. That missed our marks, but beat predicting no change between like cases. This stack's HSE06 barrier for holes from amorphous InGaZnO₄ into amorphous SiO₂, as a mean over its interfaces, is 0.48 eV (30%) under one laboratory's measurement. A 4×4 k-mesh moved r²SCAN's formation energies of seven defects by up to 0.03 eV (about 1%) in a stack on Si that is 12 Å wide, and a Si vacancy's by 0.18 eV (about 5%) in one of 11 Å. The search for forms had one round unless the method says two, and it can miss a lower one, above all in a glass. After one round, a harder search put some charge over 0.1 eV lower in r²SCAN in 18 of 70 random defects, by 0.55 eV on average (19% of those formation energies) and up to 1.3. After two, a third round did so in 8 of 50 others, by 0.47 eV on average (23% of those formation energies) and up to 1.0. A state with fewer than two unpaired electrons had our DFT code's light search for lower electronic states, and its standard one lowered none of 180 such states. In 139 defects, VASP's r²SCAN levels on the same structures differed by 0.02 eV on average (0.8% of the first layer's HSE06 gap). In 73 cases drawn at random, a wider search from another seed found a passivated form over 0.1 eV lower in r²SCAN for 21, by up to 3.44 eV (74% of its binding energy). In 69 cases, VASP's r²SCAN binding energy on the same structures differed by 0.03 eV on average (0.5%).", "notes": ["In each charge the search preferred forms in which each group stays whole. One with other bonds can be lower.", "Bare: The defect may have further levels in its own layer's wider gap, since a charge whose orbital lies in the bands of amorphous InGaZnO₄ can't be kept on it here.", "Bare: At a level outside the gap of amorphous InGaZnO₄, one of the two charges would in time give its carrier to those bands. It stays at the defect here, since this thin cell's gap is wider or its own atoms hold it.", "With the passivant: Other charges were tried only in r²SCAN, which gave none that HSE06 took up. This cell can't show a shallow level.", "With the passivant: The defect may have further levels in its own layer's wider gap, since a charge whose orbital lies in the bands of amorphous InGaZnO₄ can't be kept on it here."], "conventions": "Edges, levels and orbitals count from each functional's own valence edge of amorphous InGaZnO₄, where that layer comes nearest to the bare defect. A built-in field makes that edge vary with depth, which moves any energy that changes the charge. A binding energy is what it takes to remove the passivant, and a reaction energy is negative where passivation gives energy off. An energy at an edge or at mid-gap has the Fermi level there in amorphous InGaZnO₄, and each defect in its lowest held charge. Atoms keep their numbers in the clean stack, added ones follow those, and z runs across the layers. Each near atom is at its periodic image nearest the defect, so a bond may cross the cell's edge. An IAO charge is an atom's charge in our DFT code's intrinsic atomic orbitals.", "band_edges_eV": {"HSE06": {"amorphous InGaZnO₄": {"valence": 0.0, "conduction": 2.62}, "amorphous SiO₂": {"valence": -1.16, "conduction": 6.31}}, "HISS": {"amorphous InGaZnO₄": {"valence": 0.0, "conduction": 3.55}, "amorphous SiO₂": {"valence": -1.31, "conduction": 7.24}}, "TASK": {"amorphous InGaZnO₄": {"valence": 0.0, "conduction": 2.47}, "amorphous SiO₂": {"valence": -1.36, "conduction": 7.13}}, "r²SCAN": {"amorphous InGaZnO₄": {"valence": 0.0, "conduction": 1.51}, "amorphous SiO₂": {"valence": -1.13, "conduction": 5.24}}}, "binding_energy_eV": {"against a free H atom and a free OH radical": {"with both in charge 0": {"HSE06": 6.89, "HISS": 7.05, "r²SCAN": 7.15}, "at the valence edge": {"HSE06": 3.6, "HISS": 2.84, "r²SCAN": 5.59}, "at mid-gap": {"HSE06": 6.23, "HISS": 6.4, "r²SCAN": 7.1}, "at the conduction edge": {"HSE06": 6.89, "HISS": 7.05, "r²SCAN": 7.15}}}, "reaction_energy_at_mid-gap_eV": {"exchanging atoms with H₂ molecules and O₂ molecules": {"HSE06": -3.57, "HISS": -3.91, "r²SCAN": -4.32}, "from H₂O": {"HSE06": -0.96, "HISS": -1.15, "r²SCAN": -1.83}}, "effect on the gap of amorphous InGaZnO₄": {"bare, it has a deep level in the gap; with the passivant, it is neutral across the gap": ["HSE06", "HISS", "r²SCAN"]}, "lowest_held_charges_as_the_Fermi_level_rises_through_that_gap": {"bare": {"HSE06": ["+2", "0"], "HISS": ["+2", "0"], "TASK": ["+2", "0"], "r²SCAN": ["+2", "0"]}, "passivated": {"HSE06": ["0"], "HISS": ["0"], "r²SCAN": ["0"]}}, "charge_transition_levels_eV": {"bare": {"+2/+1, which are never the lowest together in HSE06": {"HSE06": 2.92, "HISS": 3.36, "TASK": 2.47, "r²SCAN": 1.9}, "+2/0": {"HSE06": 1.64, "HISS": 2.1, "TASK": 1.14, "r²SCAN": 0.78}, "+1/0, which are never the lowest together in HSE06": {"HSE06": 0.37, "HISS": 0.85, "TASK": -0.2, "r²SCAN": -0.34}}, "passivated": "No deep level was found."}, "agreement_of_the_functionals": {"spread_of_the_binding_energy_at_mid-gap": "0.87 eV, or 14% of HSE06's binding energy", "all_give_the_reaction_with_the_elements_one_sign": true, "all_give_one_effect_on_the_gap": true}, "bare_at_mid-gap_in_HSE06": [{"charge": "+2", "net_spin_moment_mu_B": 0, "atoms": [{"atom": "Si170", "bonds_angstrom": {"O118": 1.572, "O194": 1.584, "O97": 1.634, "O91": 1.785}, "bond_angles_degrees": [86.4, 110.7, 111.2, 111.3, 112.0, 122.4], "iao_charge": 1.85, "iao_charge_in_the_clean_stack": 1.85}, {"atom": "Si152", "bonds_angstrom": {"O220": 1.585, "O213": 1.597, "O95": 1.636, "O237": 1.783}, "bond_angles_degrees": [85.5, 110.4, 111.8, 112.9, 115.6, 118.1], "iao_charge": 1.86, "iao_charge_in_the_clean_stack": 1.85}, {"atom": "In34", "bonds_angstrom": {"O98": 2.012, "O222": 2.097, "O78": 2.102, "O183": 2.244, "O82": 2.284}, "iao_charge": 1.28, "iao_charge_in_the_clean_stack": 1.29}, {"atom": "O192", "bonds_angstrom": {"Si158": 1.597, "In36": 2.28, "In23": 2.307}, "bond_angles_degrees": [91.8, 100.2, 105.3], "iao_charge": -0.9, "iao_charge_in_the_clean_stack": -0.91}], "distances_across_the_defect_angstrom": {"Si170–Si152": 4.5}, "new_bonds_angstrom": {"In36–O192": 2.28, "O91–Si170": 1.79, "Si152–O237": 1.78}, "broken_bonds_angstrom": {"In34–O192": 3.14}, "largest_move_of_a_host_atom_angstrom": {"within 5 Å": 1.49, "beyond": 0.94}, "included_correction_for_periodic_images_eV": 0.51}], "passivated_in_HSE06": [{"charge": "0", "net_spin_moment_mu_B": 0, "atoms": [{"atom": "H246", "bonds_angstrom": {"Si152": 1.453}, "iao_charge": -0.18}, {"atom": "O247", "bonds_angstrom": {"H248": 0.959, "Si170": 1.618}, "bond_angles_degrees": [116.8], "iao_charge": -0.86}, {"atom": "H248", "bonds_angstrom": {"O247": 0.959}, "iao_charge": 0.43}, {"atom": "Si170", "bonds_angstrom": {"O97": 1.601, "O247": 1.618, "O194": 1.619, "O118": 1.633}, "bond_angles_degrees": [106.2, 106.3, 108.3, 109.6, 112.4, 114.1], "iao_charge": 1.83, "iao_charge_in_the_clean_stack": 1.85}, {"atom": "Si152", "bonds_angstrom": {"H246": 1.453, "O95": 1.625, "O220": 1.634, "O213": 1.637}, "bond_angles_degrees": [107.3, 107.5, 107.8, 110.0, 110.3, 113.9], "iao_charge": 1.59, "iao_charge_in_the_clean_stack": 1.85}], "distances_across_the_defect_angstrom": {"Si170–Si152": 4.35}, "new_bonds_angstrom": {"Si152–H246": 1.45, "Si170–O247": 1.62, "O247–H248": 0.96}, "largest_move_of_a_host_atom_angstrom": {"within 5 Å": 1.23, "beyond": 0.1}, "included_correction_for_periodic_images_eV": 0.0, "near_atoms_angstrom": {"Si170": [0.38, 0.33, -0.29], "O194": [0.1, -0.74, 0.89], "O118": [-0.59, -0.11, -1.54], "O97": [0.09, 1.8, 0.27], "O247": [1.92, 0.32, -0.78], "H246": [-2.23, -0.77, 0.45], "Si145": [0.32, -2.33, 0.93], "H248": [2.55, 0.79, -0.23], "O182": [0.21, -2.9, -0.59], "O195": [1.67, -1.74, -2.4], "O91": [-2.26, 2.33, 1.2], "O235": [-0.8, -3.1, 1.78], "O184": [0.72, 0.37, -3.71], "Si152": [-3.51, -1.47, 0.47], "Si144": [1.95, -0.67, -3.58], "O95": [-3.88, -1.84, -1.06], "O220": [-3.37, -2.87, 1.31], "Si171": [-2.15, -3.93, 1.42], "O243": [3.27, 0.2, -3.46], "O213": [-4.59, -0.48, 1.2], "O132": [4.38, 1.15, 1.69], "O203": [-4.49, 1.85, -0.01], "Si167": [-5.02, 1.07, 1.35]}}], "hydrogen's_vibrations_in_r²SCAN": {"charge": "0", "stretches_with_only_that_bond's_atoms_moving_per_cm": [{"bond": "Si152–H246", "length_angstrom": 1.453, "with_H": {"harmonic": 2413, "anharmonic_fundamental": 2360}, "with_D": {"harmonic": 1736, "anharmonic_fundamental": 1708}}, {"bond": "O247–H248", "length_angstrom": 0.962, "with_H": {"harmonic": 3816, "anharmonic_fundamental": 3647}, "with_D": {"harmonic": 2778, "anharmonic_fundamental": 2688}}]}, "higher_forms_with_the_passivant": {"charge 0": {"r²SCAN": [{"eV_higher": 0.25, "net_spin_moment_mu_B": 0, "new_bonds_angstrom": {"Si152–O247": 1.6, "Si170–H246": 1.46, "O247–H248": 0.97}}, {"eV_higher": 0.68, "net_spin_moment_mu_B": 0, "new_bonds_angstrom": {"Si152–O247": 1.61, "Si170–H246": 1.45, "O247–H248": 0.96}}]}}, "charges_tried_and_not_held_with_the_passivant": {"r²SCAN": {"+2": "a hole lay in the stack's own filled states, wholly or in part", "+1": "a hole lay in the stack's own filled states, wholly or in part"}}, "run_times": ["r²SCAN relaxation in our DFT code, 22 runs (244 to 247 atoms): 64 to 894 s each on 16 vCPUs (AMD EPYC, AMD EPYC 9755, Intel Xeon, Intel Xeon 6975P-C).", "search of the defect's forms with the learned potential PET-MAD, 4 runs (244 to 247 atoms): 358 to 605 s each on 16 vCPUs (AMD EPYC).", "r²SCAN single point with a search for lower states in our DFT code, 5 runs (244 to 247 atoms): 119 to 650 s each on 16 vCPUs (AMD EPYC, Intel Xeon).", "r²SCAN rough single points on the proposed forms in our DFT code, 4 runs (244 to 247 atoms): 98 to 175 s each on 16 vCPUs (AMD EPYC, AMD EPYC 9755, Intel Xeon 6975P-C).", "relaxations with a learned potential, and not DFT, 7 runs (244 to 247 atoms): 6 to 17 s each on one shared H100.", "HSE06 relaxation in our DFT code, 2 runs (245 to 247 atoms): 499 to 506 s each on 16 vCPUs (AMD EPYC, Intel Xeon 6975P-C).", "HSE06 single point with a search for lower states in our DFT code, 4 runs (244 to 245 atoms): 33 to 75 s each on one H200.", "HSE06 relaxation in our DFT code, 4 runs (244 atoms): 19 to 28 s each on one H200.", "HISS single point with a search for lower states in our DFT code, 4 runs (244 to 245 atoms): 61 to 87 s each on one H200.", "TASK single point with a search for lower states in our DFT code, 4 runs (244 to 245 atoms): 170 to 557 s each on 16 vCPUs (AMD EPYC, Intel Xeon).", "HSE06 single point with a search for lower states in our DFT code (247 atoms): 897 s on 32 vCPUs (Intel Xeon).", "HISS single point with a search for lower states in our DFT code (247 atoms): 1,967 s on 32 vCPUs (Intel Xeon).", "r²SCAN displacements of hydrogen in our DFT code (247 atoms): 1,054 s on 16 vCPUs (Intel Xeon)."]}